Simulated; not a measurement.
{"series": "added X (15.5 per nm², or 3/2 for each (1×1) cell of the unreconstructed face), on bare NbN(100)", "what_changes": "the halogen X", "about": "These values are gathered from the members' own records, and the series may have further members that aren't given here. A pair of members is compared in the methods that have both. The methods disagree on it if two put it in opposite orders, each by more than any stated margin, and it's otherwise too close to tell if one is within that margin. Signs are counted likewise. A percentage is null where the mean size is within the margin. Agreement between methods doesn't show that they're right.", "quantities": [{"quantity": "the mean energy of 1/2 X₂(g) → X(surface), in eV", "methods_and_checks": ["r²SCAN+rVV10, on the lowest structures that a search on learned potentials and DFT's relaxations found. A mean or a change counts from the starting surface. RPBE and rev-vdW-DF2 are single points on the r²SCAN+rVV10 structures and lattice, and of those only rev-vdW-DF2 has dispersion. The cell keeps the untreated lattice, so a modified layer can be strained. Energies have no zero-point, thermal or spin–orbit terms, and none is a barrier. These values haven't been checked against measurements."], "members": [{"member": "F", "note": "Back bonds broken in the cell: 16. Added atoms that lie beneath a neighbour: 8. Atoms other than H, N, O, S and halogens that lie over 1.2 Å from the starting places that they best match: 8 Nb (up to 4.1 Å; 8 lifted by over 1.5 Å, and at most 4.1). With so many moved, another matching of the atoms could give far fewer broken and new bonds. The added atoms have parted a group of 32 of its own atoms from the rest, so which atom came from where is unsure. Its own record lists a doubt.", "r²SCAN+rVV10": -4.29, "RPBE": -3.88, "rev-vdW-DF2": -3.95}, {"member": "Cl", "note": "Back bonds broken in the cell: 16. Added atoms that lie beneath a neighbour: 8. Atoms other than H, N, O, S and halogens that lie over 1.2 Å from the starting places that they best match: 8 Nb (up to 5.0 Å; 8 lifted by over 1.5 Å, and at most 5.0). With so many moved, another matching of the atoms could give far fewer broken and new bonds. The added atoms have parted a group of 32 of its own atoms from the rest, so which atom came from where is unsure. Its own record lists a doubt.", "r²SCAN+rVV10": -2.08, "RPBE": -1.54, "rev-vdW-DF2": -1.82}, {"member": "Br", "note": "Back bonds broken in the cell: 16. Added atoms that lie beneath a neighbour: 7. Atoms other than H, N, O, S and halogens that lie over 1.2 Å from the starting places that they best match: 10 Nb (up to 5.3 Å; 8 lifted by over 1.5 Å, and at most 5.3). With so many moved, another matching of the atoms could give far fewer broken and new bonds. The added atoms have parted a group of 32 of its own atoms from the rest, so which atom came from where is unsure. Its own record lists a doubt.", "r²SCAN+rVV10": -1.57, "RPBE": -1.0, "rev-vdW-DF2": -1.32}], "agreement": {"margin": 0.03, "all methods": {"on_each_member's_sign": {"agree": 3, "disagree": 0}, "on_each_pair's_order": {"agree": 3, "disagree": 0}}, "RPBE against r²SCAN+rVV10": {"on_each_member's_sign": {"agree": 3, "disagree": 0}, "on_each_pair's_order": {"agree": 3, "disagree": 0}, "mean_difference": 0.507, "mean_absolute_difference_as_percent_of_the_mean_size": 19.1, "mean_absolute_difference_in_changes_between_members_as_percent_of_their_mean_size": 5.9}, "rev-vdW-DF2 against r²SCAN+rVV10": {"on_each_member's_sign": {"agree": 3, "disagree": 0}, "on_each_pair's_order": {"agree": 3, "disagree": 0}, "mean_difference": 0.283, "mean_absolute_difference_as_percent_of_the_mean_size": 10.7, "mean_absolute_difference_in_changes_between_members_as_percent_of_their_mean_size": 3.3}}}, {"quantity": "the change of the work function, in eV", "methods_and_checks": ["r²SCAN+rVV10, on the lowest structures that a search on learned potentials and DFT's relaxations found. A mean or a change counts from the starting surface. RPBE and rev-vdW-DF2 are single points on the r²SCAN+rVV10 structures and lattice, and of those only rev-vdW-DF2 has dispersion. The cell keeps the untreated lattice, so a modified layer can be strained. Energies have no zero-point, thermal or spin–orbit terms, and none is a barrier. These values haven't been checked against measurements. A rebuilt layer's shift of levels depends on the structure that its search ended in, which all the methods share. In 76 such layers a second search moved it by a mean 22% (0.24 eV) in r²SCAN+rVV10, and by up to 2 eV, with a change of sign. It moved 78 plain overlayers' shifts by a mean 4%, and seven of those by 0.05 to 0.5 eV."], "members": [{"member": "F", "note": "Its own record lists a doubt.", "r²SCAN+rVV10": 2.36, "RPBE": 2.33, "rev-vdW-DF2": 2.16}, {"member": "Cl", "note": "Its own record lists a doubt.", "r²SCAN+rVV10": 2.81, "RPBE": 2.78, "rev-vdW-DF2": 2.51}, {"member": "Br", "note": "Its own record lists a doubt.", "r²SCAN+rVV10": 2.9, "RPBE": 2.77, "rev-vdW-DF2": 2.48}], "agreement": {"margin": 0.03, "all methods": {"on_each_member's_sign": {"agree": 3, "disagree": 0}, "on_each_pair's_order": {"agree": 2, "disagree": 0, "too_close_to_tell": 1}}, "RPBE against r²SCAN+rVV10": {"on_each_member's_sign": {"agree": 3, "disagree": 0}, "on_each_pair's_order": {"agree": 2, "disagree": 0, "too_close_to_tell": 1}, "mean_difference": -0.0633, "mean_absolute_difference_as_percent_of_the_mean_size": 2.4, "mean_absolute_difference_in_changes_between_members_as_percent_of_their_mean_size": 18.5}, "rev-vdW-DF2 against r²SCAN+rVV10": {"on_each_member's_sign": {"agree": 3, "disagree": 0}, "on_each_pair's_order": {"agree": 2, "disagree": 0, "too_close_to_tell": 1}, "mean_difference": -0.307, "mean_absolute_difference_as_percent_of_the_mean_size": 11.4, "mean_absolute_difference_in_changes_between_members_as_percent_of_their_mean_size": 40.7}}}, {"quantity": "the energy to take off NbX(g), in eV", "methods_and_checks": ["r²SCAN+rVV10. Each value is one local removal from the lowest structure that a search found, with ligands from within 5 Å. What stays behind was only relaxed, so a value is an upper bound, and can jump by several eV between members with the atom that was within reach and how well its hole heals. All the methods share those structures, so their agreement doesn't make such a jump a trend in etching. None has been checked against a measurement. RPBE and rev-vdW-DF2 are single points on the r²SCAN+rVV10 structures and lattice, and of those only rev-vdW-DF2 has dispersion. The cell keeps the untreated lattice, so a modified layer can be strained. Energies have no zero-point, thermal or spin–orbit terms, and none is a barrier."], "members": [{"member": "F", "note": "Bonds cut: 5 Nb–N. It had 1 of its 1 ligand already. With the rest in its lowest known form it would be 7.33 eV in r²SCAN+rVV10. Its own record lists a doubt.", "r²SCAN+rVV10": 7.7, "RPBE": 6.6, "rev-vdW-DF2": 8.08}, {"member": "Cl", "note": "Bonds cut: 5 Nb–N. It had 1 of its 1 ligand already. With the rest in its lowest known form it would be 7.44 eV in r²SCAN+rVV10. Its own record lists a doubt.", "r²SCAN+rVV10": 7.55, "RPBE": 6.16, "rev-vdW-DF2": 8.0}, {"member": "Br", "note": "Bonds cut: 5 Nb–N. It had 1 of its 1 ligand already. Its own record lists a doubt.", "r²SCAN+rVV10": 7.39, "RPBE": 5.78, "rev-vdW-DF2": 7.85}], "agreement": {"margin": 0.03, "all methods": {"on_each_member's_sign": {"agree": 3, "disagree": 0}, "on_each_pair's_order": {"agree": 3, "disagree": 0}}, "RPBE against r²SCAN+rVV10": {"on_each_member's_sign": {"agree": 3, "disagree": 0}, "on_each_pair's_order": {"agree": 3, "disagree": 0}, "mean_difference": -1.37, "mean_absolute_difference_as_percent_of_the_mean_size": 18.1, "mean_absolute_difference_in_changes_between_members_as_percent_of_their_mean_size": 164.5}, "rev-vdW-DF2 against r²SCAN+rVV10": {"on_each_member's_sign": {"agree": 3, "disagree": 0}, "on_each_pair's_order": {"agree": 3, "disagree": 0}, "mean_difference": 0.43, "mean_absolute_difference_as_percent_of_the_mean_size": 5.7, "mean_absolute_difference_in_changes_between_members_as_percent_of_their_mean_size": 25.8}}}, {"quantity": "the energy to take off NbX₅(g), in eV", "methods_and_checks": ["r²SCAN+rVV10. Each value is one local removal from the lowest structure that a search found, with ligands from within 5 Å. What stays behind was only relaxed, so a value is an upper bound, and can jump by several eV between members with the atom that was within reach and how well its hole heals. All the methods share those structures, so their agreement doesn't make such a jump a trend in etching. None has been checked against a measurement. RPBE and rev-vdW-DF2 are single points on the r²SCAN+rVV10 structures and lattice, and of those only rev-vdW-DF2 has dispersion. The cell keeps the untreated lattice, so a modified layer can be strained. Energies have no zero-point, thermal or spin–orbit terms, and none is a barrier."], "members": [{"member": "F", "note": "Bonds cut: 5 Nb–N and 7 Nb–F. It had none of its 5 ligands, and took 5 from other atoms. With the rest in its lowest known form it would be 4.07 eV in r²SCAN+rVV10. Its own record lists a doubt.", "r²SCAN+rVV10": 7.19, "RPBE": 4.13, "rev-vdW-DF2": 6.13}, {"member": "Cl", "note": "Bonds cut: 7 Nb–Cl and 5 Nb–N. It had none of its 5 ligands, and took 5 from other atoms. With the rest in its lowest known form it would be 1.67 eV in r²SCAN+rVV10. Its own record lists a doubt.", "r²SCAN+rVV10": 6.68, "RPBE": 2.85, "rev-vdW-DF2": 5.98}, {"member": "Br", "note": "Bonds cut: 5 Nb–N and 7 Nb–Br. It had none of its 5 ligands, and took 5 from other atoms. With the rest in its lowest known form it would be 0.98 eV in r²SCAN+rVV10. Its own record lists a doubt.", "r²SCAN+rVV10": 5.62, "RPBE": 1.38, "rev-vdW-DF2": 5.14}], "agreement": {"margin": 0.03, "all methods": {"on_each_member's_sign": {"agree": 3, "disagree": 0}, "on_each_pair's_order": {"agree": 3, "disagree": 0}}, "RPBE against r²SCAN+rVV10": {"on_each_member's_sign": {"agree": 3, "disagree": 0}, "on_each_pair's_order": {"agree": 3, "disagree": 0}, "mean_difference": -3.71, "mean_absolute_difference_as_percent_of_the_mean_size": 57.1, "mean_absolute_difference_in_changes_between_members_as_percent_of_their_mean_size": 75.2}, "rev-vdW-DF2 against r²SCAN+rVV10": {"on_each_member's_sign": {"agree": 3, "disagree": 0}, "on_each_pair's_order": {"agree": 3, "disagree": 0}, "mean_difference": -0.747, "mean_absolute_difference_as_percent_of_the_mean_size": 11.5, "mean_absolute_difference_in_changes_between_members_as_percent_of_their_mean_size": 36.9}}}]}